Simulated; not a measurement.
{"formula": "Ba2Bi2O5", "space_group": "P2_1/c", "property": "point defect", "of": {"defect": "K on Ba's site"}, "method": {"name": "HSE06 supercell at one k-point, with the atoms relaxed from where r²SCAN left them after a search in PBEsol, and corrected for its size, with r²SCAN's changes of energy in a larger supercell of 108 atoms", "program": "VASP 6.6.1, with our DFT code for the band gap and the permittivities, and pydefect 0.10.1 for the correction", "known_error": "Only two deep acceptors' levels were checked, which were 0.06 and 0.13 eV deeper than measured; those tests had no larger supercell and no relaxation in the hybrid."}, "notes": ["Charges from +3 to −1 were calculated, in a supercell of 54 atoms whose images lie 9.7 Å apart. There, at one mean-value k-point, away from Γ, VASP relaxed 42 defect structures with PBEsol, and then, with r²SCAN, the best at each charge that the defect held. A relaxation stops, often at its first step in the second functional, once it is predicted to gain under 4 meV more in the first or 8 meV in the second, and that gain is counted. One that runs out of steps may have up to 50 meV left. The size correction (after Kumagai and Oba) uses a static permittivity of 16 to 69 by axis.", "This K has no valence electron left to give once the defect's charge is −1, so at +3 the further holes are on the host's atoms, some of which may have formed a new bond. Only the nearest neighbours are listed, so longer bonds may be left out.", "In such a compound of Bi, HSE06's gap may be too wide as well as too narrow, and the levels' depths err with it.", "The remaining notes are on the crystal's structure and ground state.", "With spin–orbit coupling a gap in r²SCAN is usually too narrow, so it needn't be nearer the real one than the gap without."], "caution": "Some of these results are doubtful; see the notes after them.", "structure": {"cell": {"a": 7.415, "b": 7.543, "c": 6.167, "beta": 100.4}, "sites": [["Ba", "4e", 0.3664, 0.0759, 0.2243], ["Bi", "4e", 0.1293, 0.6199, 0.2298], ["O", "2a", 0, 0, 0], ["O", "4e", 0.3089, 0.7313, 0.961], ["O", "4e", 0.3138, 0.0874, 0.7567]], "relaxed_in": "r²SCAN", "starting_structure": "a calculated one from the Materials Project"}, "values": {"host_band_gap_eV": 3.01, "stable_charges": null, "transition_levels": [{"charges": "+3/+2", "above_valence_band_eV": null, "below_conduction_band_eV": null}, {"charges": "+2/-1", "above_valence_band_eV": null, "below_conduction_band_eV": null}]}, "ground_state": {"method": "r²SCAN", "program": "our DFT code", "energy_above_hull_meV_per_atom": 0, "magnetic_order": "none"}, "notes_on_the_results": {"notes": ["VASP then relaxed the perfect cell and five of the defect's structures in HSE06, on the same lattice. The perfect cell's atoms moved by up to 0.03 Å, which gained 0.07 eV, and the defect's structures were given the same moves beforehand. The valence-band top is the perfect cell's highest level, moved by r²SCAN's step from its k-point to the true top. The gap of 3.01 eV is HSE06's by our DFT code on r²SCAN's structure, plus the 0.07 eV by which relaxing widened it at the cell's k-point. These values leave out spin–orbit coupling, which narrows the ground state's gap by 0.12 eV.", "With r²SCAN, VASP also relaxed the states that are stable or nearly so in a larger supercell, of 108 atoms whose images lie 12.9 Å apart, and corrected them likewise. That changed their energies by +0.38 eV at +3, +0.22 eV at +2, +0.11 eV at +1 and +0.01 eV at −1. HSE06 wasn't run in that cell, and its energies at those charges are given the same changes.", "As the Fermi level rises through the gap, the defect's charge seems to go from +3 to +2, then −1. (+3/+2) isn't settled, and came out 0.17 eV above the valence-band top and 2.83 eV below the conduction-band bottom. (+2/−1) isn't settled: at a charge of 0, the search for a trapped hole found only one that has at most a quarter of its orbital on any one atom, and whose depth this method can't give. Such a carrier can still be a small polaron that one atom shares with its neighbours. By r²SCAN or r²SCAN+rVV10, with the self-interaction taken out, most that we examined had over two thirds of their orbital on seven atoms. Whatever that state's energy, the charges +1 and −1 cross 0.31 eV above the valence-band top and 2.69 eV below the conduction-band bottom, so the acceptor level is at least that deep. The charge of +2 may not be stable at all, since the state at a charge of 0 may lie lower.", "Counting from the valence-band top, the study from r²SCAN's energies, in HSE06's gap of 2.94 eV on r²SCAN's structure, has (+3/−1) unsettled at 0.43 eV. Not all of that study's levels are settled.", "At a charge of −1, it has 7 O at 2.64 to 3.16 Å, where Ba had 7 O at 2.59 to 3.06 Å. At a charge of +2, with one unpaired electron and 92% of the atoms' spin on two O, it has 5 O at 2.63 to 3.00 Å, where Ba had 7 O at 2.59 to 3.06 Å (of which 2 O are now 3.35 to 3.41 Å away), and lies 0.3 Å off the site, and one O atom has moved 2.1 Å off its site. At a charge of +3, it has 7 O at 2.62 to 3.26 Å, where Ba had 7 O at 2.59 to 3.06 Å, and one O atom has moved 1.6 Å off its site.", "At a charge of +1 it can rearrange, but the best such structure that was found misses being stable by 0.35 eV where it comes nearest: it has 7 O at 2.64 to 3.24 Å, where Ba had 7 O at 2.59 to 3.06 Å, and one O atom has moved 1.1 Å off its site.", "The defect's own relaxation in HSE06 gained 0.07 eV at +3, 0.28 eV at +2, 0.04 eV at +1 and 0.01 eV at −1.", "At a charge of +3 and +1 at least one starting structure didn't settle, or rearranged the whole cell, and is left out. That near the valence-band top, and at so high a charge, (+3/+2) may not lie in the gap at all, given the error of the correction for the cell's size.", "These further numbers aren't settled. A state at a charge of 0 isn't counted, since a carrier is held only weakly or loosely, and a distortion that wasn't calculated might trap it. If it is counted, then by HSE06's own states, at +3, +2, +1, 0 and −1, the metastable (0/−1) lies 0.34 eV above the valence-band top, (+2/−1) lies 0.49 eV above the valence-band top and the uncounted state at a charge of 0 misses being stable by 0.14 eV.", "The remaining notes are on the crystal's structure and ground state.", "Learned potentials relaxed some other structures of this formula and put them higher, and DFT didn't calculate them, so one may still be lower.", "Without spin–orbit coupling, a wide gap in r²SCAN of an oxide of Bi is typically within about 10% of the measured edge of absorption."]}, "run_times": {"this_property": ["Our DFT code, r²SCAN single point (18 atoms, 36 k-points): 12 s on 4 vCPUs (AMD EPYC).", "Our DFT code, HSE06 single point with band energies (18 atoms, 36 k-points, bands at 6 k-points): 2.6 min on 16 vCPUs (AMD EPYC).", "Our DFT code, r²SCAN single point with band energies (18 atoms, 60 k-points, bands at 4 k-points): 21 s on 4 vCPUs (AMD EPYC).", "Our DFT code, r²SCAN DFPT Γ-point phonons, permittivity and Born charges with their ground state (18 atoms, 48 k-points, further k-points of its own for the field's response): 74 s on 16 vCPUs (AMD EPYC).", "Our DFT code, r²SCAN DFPT Γ-point phonons with their ground state (18 atoms, 160 k-points): 1.9 min on 16 vCPUs (AMD EPYC).", "pydefect, finite-size charge corrections, 61 runs: 2 to 5 s each on 4 vCPUs (AMD EPYC), summing to 3.0 min.", "Its runs, timed or not, include those on the perfect crystal, and the semilocal search for the defect's structures."]}}